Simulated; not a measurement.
{"formula": "BaAu2In", "space_group": "Pnma", "property": "orbital make-up of the electronic states", "method": {"name": "r²SCAN, with Löwdin's projections of the states", "program": "our DFT code", "known_error": "In our tests on 61 crystals, our DFT code and VASP agreed within 0.05 eV on a centre and 1 point on a share nine times in ten, but another choice of orbitals often changes a share by 10 to 60% of itself, and typically moves a centre by 0.1 eV, or by 0.3 for an early metal's d and 0.7 for a metal's p."}, "notes": ["Our DFT code projects the states on free atoms' orbitals, made orthogonal by Löwdin's method, and our own script averages over energy, so counts and shares are approximate.", "A shell's centre is the mean energy of the middle 80% of its filled states, over all its element's atoms, and its marks are the means around their 10% and 90% points. Its count includes its share of the bonds, so a formally empty shell has one too.", "Energies are from the Fermi level, and states are counted down to −12 eV, or −17 for Ba 5p, In 5s and In 5p. A shell may have gaps between its marks, so its centre is a mean and needn't be a level. Weight in a distant band can pull a mark far out, and the centre too.", "Densities of states are of both spins, and are converged to about 5%, except beside narrow peaks and in dips. Those at the Fermi level are averaged over about 0.1 eV, so beside a steep edge they take in its tail.", "The rest of the states lies in shells that aren't named, such as most elements' outer s, or in no orbital, as between the atoms. Most metals' empty p shells aren't projected on, so their neighbours' counts and shares take in part of that weight.", "The empty d shell of Ba is projected on for the shares, and not for the counts.", "The d shell of Ba is wide enough to take in part of the neighbours' states, so its weight at the Fermi level can be too high.", "These states are calculated without spin–orbit coupling, which would split Au 5d, Ba 5p and In 5p."], "structure": {"cell": {"a": 8.209, "b": 7.256, "c": 7.217}, "sites": [["Ba", "4c", 0.0099, 0.25, 0.1678], ["Au", "8d", 0.1802, 0.0558, 0.566], ["In", "4c", 0.3614, 0.25, 0.8394]], "relaxed_in": "r²SCAN", "starting_structure": "a calculated one from the Alexandria database"}, "values": {"filled_shells": {"Ba 5p": {"electrons_per_atom": 6.0, "centre_eV": -14.08, "lower_mark_eV": -14.2, "upper_mark_eV": -13.7}, "Au 5d": {"electrons_per_atom": 9.7, "centre_eV": -4.67, "lower_mark_eV": -5.7, "upper_mark_eV": -3.8}, "In 5s": {"electrons_per_atom": 1.5, "centre_eV": -5.64, "lower_mark_eV": -7.9, "upper_mark_eV": -1.4}, "In 5p": {"electrons_per_atom": 2.6, "centre_eV": -2.72, "lower_mark_eV": -6.3, "upper_mark_eV": -0.3}}, "states_at_the_fermi_level_per_eV_per_atom": 0.3, "mean_states_per_eV_per_atom_in_ranges_from_the_fermi_level": {"−1.5 to 0 eV": 0.34, "−0.3 to 0 eV": 0.36, "0 to 0.3 eV": 0.35, "0 to 1.5 eV": 0.5}, "shares_at_the_fermi_level_percent": {"In 5p": 38, "Ba 5d": 29, "Au 5d": 7, "In 5s": 3, "the rest": 22}, "states_at_the_fermi_level_per_eV_per_atom_of_its_element": {"Ba 5d": 0.35, "Au 5d": 0.044, "In 5s": 0.04, "In 5p": 0.45}}, "ground_state": {"method": "r²SCAN", "program": "our DFT code", "energy_above_hull_meV_per_atom": 42, "magnetic_order": "none"}, "notes_on_the_results": {"notes": ["Within 1.5 eV of the Fermi level the density of states, per eV and atom and averaged over about 0.1 eV, is highest (0.70) at +0.95 eV. Within 1.5 eV of the Fermi level it is lowest (0.26) at −1.45 eV."]}, "run_times": {"this_property": ["Our DFT code, r²SCAN single point with density of states, 2 runs (16 atoms, 5×5×5 k-mesh, 648-point k-mesh for the density of states): 48 to 93 s each on 16 vCPUs.", "Of these, the runs added for the analysis of the shells (methods run: r²SCAN) used 25 vCPU-minutes.", "Of these, the runs added for the analysis of the Fermi level (methods run: r²SCAN) used 13 vCPU-minutes.", "A calculation may also rest on runs that weren't added for it."]}}